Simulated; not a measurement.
{"formula": "RbK2PuO5", "space_group": "Immm", "property": "relaxed structure and formation energy", "method": {"name": "r²SCAN+U (U = 1 eV on Pu)", "program": "dft", "known_error": "On 18 oxides and halides of Np and Pu in our tests, each left out of the fit of its elements' energies, it missed measured formation enthalpies by 0.04 eV per atom on average, but, partly against estimated enthalpies, it put some halides 0.05 to 0.27 too low."}, "notes": ["A learned potential took the relaxation's first steps, and DFT finished it. No distortion of lower symmetry was looked for, except any that an order of spins or orbitals brings, so the crystal may be unstable against one.", "The values with spin–orbit coupling rest on a further run, with no atom moved and the spins started along c. All the others leave it out.", "The hull is built from a list of measured and predicted phases of these elements, in the same method. Most of those were relaxed by a learned potential and then loosely by DFT, which in a few left the potential's cell as it was.", "The energies of the metals with a U, and of O₂, F₂ and Cl₂, each have a shift that is fitted to measured formation enthalpies.", "The density takes Pu's mass number as 244.", "A label such as O1 counts that element's sites, in the structure's order.", "The formation energy is relative to bcc Rb, bcc K, Pu's fitted energy and O₂'s fitted energy.", "Our list of phases has no other structure of this formula, so none was compared.", "The moments on plutonium are the spins alone, without the orbital moment, which opposes the spin and is usually as large or larger. The real moments on plutonium, and their order, may be quite different, or they may vanish.", "Plutonium has no stable isotope, so this crystal is radioactive.", "Its gap is called direct or indirect in the zone of the magnetic cell, which is twice as large as the crystal's primitive cell and folds its bands.", "The formation energy isn't corrected for spin–orbit coupling.", "In our tests on NpO₂ and PuO₂, the gap in r²SCAN+U was 0.9 to 1.4 eV too narrow (against the measured gaps in McCleskey et al., J. Appl. Phys. 113, 013515, 2013).", "With spin–orbit coupling a gap in r²SCAN+U is usually too narrow, so it needn't be nearer the real one than the gap without.", "r²SCAN+U can choose the wrong magnetic order, or give one to a crystal that really has none."], "caution": "Some of these results are doubtful; see the notes after them.", "structure": {"cell": {"a": 4.32, "b": 6.281, "c": 12.183}, "sites": [["Rb", "2a", 0, 0, 0], ["K", "4j", 0.5, 0, 0.2759], ["Pu", "2c", 0.5, 0.5, 0], ["O", "2d", 0.5, 0, 0.5], ["O", "8l", 0, 0.2148, 0.3867]], "relaxed_in": "r²SCAN+U (U = 1 eV on Pu)", "before_relaxation": {"source": "a calculated one from the Alexandria database", "space_group": "Immm", "cell": {"a": 4.342, "b": 6.402, "c": 12.386}, "sites": [["Rb", "2a", 0, 0, 0], ["K", "4j", 0.5, 0, 0.2752], ["Pu", "2c", 0.5, 0.5, 0], ["O", "2d", 0.5, 0, 0.5], ["O", "8l", 0, 0.2138, 0.3871]]}}, "values": {"formation_energy_eV_per_atom": -2.247, "energy_above_hull_meV_per_atom": 0, "band_gap_eV": 2.1, "gap_is_direct": false, "least_direct_gap_eV": 2.11, "density_g_per_cm3": 4.9, "volume_Å3_per_atom": 18.37, "magnetic_order": "antiferromagnetic", "kind_of_order_is_decided_in_this_method": true, "net_moment_μB_per_formula_unit": 0.0, "band_gap_with_spin_orbit_eV": 1.5, "dimensions_of_bonding": 3, "is_polar": false, "nearest_neighbours_Å": {"Pu–O": 1.93, "K–O": 2.67, "Rb–O": 3.13}, "neighbours": {"Rb": "10 O (8 at 3.13 and 2 at 3.14 Å)", "K": "7 O (2 at 2.67, 1 at 2.73 and 4 at 2.88 Å)", "Pu": "6 O (4 at 1.93 and 2 at 2.16 Å) [PuO₆ octahedron, uneven bonds]", "O1": "2 Pu at 2.16 Å (180° apart), 2 K at 2.73 Å and 2 Rb at 3.14 Å", "O2": "1 Pu at 1.93 Å, 3 K (1 at 2.67 and 2 at 2.88 Å) and 2 Rb at 3.13 Å"}, "shortest_distances_of_other_pairs_Å": {"K–Pu": 3.48, "Rb–Pu": 3.81, "K–K": 3.86, "Rb–K": 4.0}, "lowest_mixture_of_other_formulas": [{"formula": "Rb2KPuO5", "space_group": "Immm", "share_of_atoms": 0.5, "formation_energy_eV_per_atom": -2.213, "structure_is_from": "Alexandria"}, {"formula": "K2PuO4", "space_group": "I4/mmm", "share_of_atoms": 0.292, "formation_energy_eV_per_atom": -2.456, "structure_is_from": "the Materials Project"}, {"formula": "K5PuO6", "space_group": "C2/m", "share_of_atoms": 0.167, "formation_energy_eV_per_atom": -2.103, "structure_is_from": "Alexandria"}, {"formula": "KO2", "space_group": "Immm", "share_of_atoms": 0.042, "formation_energy_eV_per_atom": -1.043, "structure_is_by_analogy": true}], "energy_above_that_mixture_meV_per_atom": -30}, "notes_on_the_results": {"notes": ["Through its 6 O, Pu shares corners with 2 Pu (Pu–O–Pu 180°). That count leaves out Rb and K.", "The relaxed crystal is itself among the listed phases, one from Alexandria.", "Occupations of the f shells' natural orbitals, out of 1 for each spin, with U = 1 eV on Pu: Pu, majority 0.99, 0.57, 0.56, 0.36, 0.25, 0.22 × 2 and minority 0.44 × 2, 0.24, 0.22, 0.20 × 2, 0.00. These 5f orbitals are found without spin–orbit coupling, which would mix them, so the real states are combinations of them.", "The electrons with a U may settle in several states, and this is the lowest that a search found in this cell."]}, "run_times": {"relaxation_and_ground_state": ["The learned potential PET-OMat, first guess at the structure, which DFT may not use (9 atoms): 12 s on 4 vCPUs (AMD EPYC).", "r²SCAN+U single point, 15 runs: from 8 s (9 atoms, 48 k-points, light settings) to 90 s (9 atoms, 300 k-points, spin-polarised) on 4 vCPUs (Intel Xeon), summing to 7.8 min.", "r²SCAN+U single point, 2 runs (spin-polarised): 12 s (9 atoms, 72 k-points) and 40 s (18 atoms, 150 k-points) on 16 vCPUs.", "r²SCAN+U search for the lowest filling of the orbitals, 2 runs (spin-polarised, light settings): 12 s (18 atoms, 8 k-points) and 70 s (9 atoms, 16 k-points) on 4 vCPUs (Intel Xeon).", "r²SCAN+U relaxation (9 atoms, 72 k-points, spin-polarised, 6 steps): 77 s on 4 vCPUs (Intel Xeon).", "r²SCAN+U single point with band energies, 3 runs (18 atoms, spin-polarised): from 10 s (3×3×3 k-mesh, bands at 11 k-points) to 37 s (150 k-points, bands at 77 k-points) on 16 vCPUs (AMD EPYC), summing to 76 s.", "r²SCAN+U+SOC single point with band energies, 2 runs (18 atoms, 3×3×3 k-mesh): 2.1 min (bands at 11 k-points) and 6.9 min (with a search for the band edges over many further k-points) on 16 vCPUs.", "Together these used 3.7 vCPU-hours."]}}